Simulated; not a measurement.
{"formula": "Sr2InGaTe5", "space_group": "Cmc2_1", "property": "band gap", "method": {"name": "HSE06, without phonons or spin–orbit coupling, but for the values that name the coupling", "program": "dft", "known_error": "In our tests on 150 semiconductors to which it gave 1 to 4 eV, HSE06 missed the measured gap by 0.3 eV on average, and was up to about 1 eV too narrow in ionic ones."}, "notes": ["The change that spin–orbit coupling makes to the gap is from HSE06 made self-consistent with it.", "In our tests on 16 gaps under 4 eV, HSE06 with the coupling was 0.2 eV narrower than measured on average, and it can be 1 eV narrower in an ionic crystal.", "Coordinates of k are in the reciprocal axes of the conventional cell."], "values": {"band_gap_eV": 1.09, "gap_type": "indirect", "valence_top_at": "Γ", "conduction_bottom_at": "zone-boundary point k = (0, 1, 0)", "least_direct_gap_eV": 1.22, "least_direct_gap_at": "zone-boundary point k = (0, 1, 0)", "band_gap_with_spin_orbit_eV": 0.87, "least_direct_gap_with_spin_orbit_eV": 1.05}, "structure": {"cell": {"a": 4.295, "b": 20.667, "c": 13.252}, "sites": [["Sr", "4a", 0, 0.1128, 0], ["Sr", "4a", 0, 0.1174, 0.3803], ["In", "4a", 0, 0.2274, 0.6544], ["Ga", "4a", 0, 0.4349, 0.2303], ["Te", "4a", 0, 0.0425, 0.619], ["Te", "4a", 0, 0.2804, 1.0028], ["Te", "4a", 0, 0.3143, 0.3009], ["Te", "4a", 0, 0.3613, 0.6874], ["Te", "4a", 0, 0.4949, 0.4015]], "relaxed_in": "r²SCAN+rVV10", "starting_structure": "a calculated one from the Alexandria database"}, "ground_state": {"method": "r²SCAN+rVV10", "program": "dft", "energy_above_hull_meV_per_atom": 38, "band_gap_eV": 0.78, "band_gap_with_spin_orbit_eV": 0.57, "magnetic_order": "none"}, "run_times": {"this_property": ["HSE06 single point with band energies (18 atoms, 24 k-points, bands at 6 k-points): 52 s on 32 vCPUs (AMD EPYC).", "HSE06 single point with band energies (18 atoms, 10 k-points, bands at 1 k-point): 22 s on 16 vCPUs (AMD EPYC).", "HSE06+SOC single point with band energies (18 atoms, 10 k-points, bands at 1 k-point): 2.6 min on 32 vCPUs (Intel Xeon).", "Together these used 2.0 vCPU-hours."]}}